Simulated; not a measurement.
{"formula": "Mg2Ge3O8", "space_group": "C2/m", "property": "point defect", "of": {"defect": "Cl on O's site", "site": ["O", "4i", 0.3946, 0, 0.5992]}, "method": {"name": "r²SCAN supercell at one k-point, searched from several starting structures in PBEsol, relaxed in VASP, given its energies by single points in our DFT code, corrected for its size, and set against HSE06's band edges", "program": "VASP 6.6.1 for the supercells' structures, with our DFT code for their energies, our DFT code for the band edges and the permittivity, and pydefect 0.10.1 for the correction", "known_error": "Twenty donors' levels were 0.15 eV from measured ones on average, but the seven deeper than 0.1 eV were 0.4 off and the worst 1.4; formation energies were 0.5 eV off for Schottky and Frenkel pairs, nearly all in halides, and a like calculation of neutral oxygen vacancies was 0.8 eV off. All those tests but the oxygen vacancies' had VASP's energies for the supercells, and not our DFT code's. The cells weren't relaxed again in our DFT code, which would usually change the energies only slightly."}, "notes": ["The remaining notes are on the crystal's structure and ground state.", "The gap in r²SCAN is typically 20 to 30% too narrow, by our tests."], "caution": "Some of these results are doubtful; see the notes after them.", "values": {"host_band_gap_eV": 5.32, "stable_charges": [1, 0], "further_charges_may_be_stable": true, "transition_levels": [{"charges": "+1/0", "above_valence_band_eV": null, "below_conduction_band_eV": null}], "formation_energy_with_fermi_level_at_valence_band_top_eV": {"+1": -1.44, "0": null, "-1": 8.83}, "formation_energy_with_fermi_level_in_mid_gap_eV": 1.22, "growth_for_these_energies": {"favours_the_defect": "most", "chemical_potentials_from_elements_at_0_K_eV": {"Cl": -1.46, "O": -2.73}, "in_equilibrium_with": ["the phases into which the crystal would decompose, in its place", "elemental Ge", "solid GeO₂ from the Materials Project", "solid MgGeO₃ from the Materials Project", "solid MgCl₂ from the Materials Project"]}, "unpaired_electrons": {"+1": 0, "0": 1}}, "structure": {"cell": {"a": 9.912, "b": 5.691, "c": 4.882, "beta": 102.67}, "sites": [["Mg", "4i", 0.2874, 0, 0.8953], ["Ge", "2a", 0, 0, 0], ["Ge", "4h", 0, 0.2603, 0.5], ["O", "4i", 0.0999, 0, 0.3728], ["O", "4i", 0.3946, 0, 0.5992], ["O", "8j", 0.1135, 0.2262, 0.8697]], "relaxed_in": "r²SCAN", "starting_structure": "a calculated one from the Alexandria database"}, "ground_state": {"method": "r²SCAN", "program": "our DFT code", "energy_above_hull_meV_per_atom": 37, "magnetic_order": "none"}, "notes_on_the_results": {"notes": ["Charges from +1 to −1 were calculated, in a supercell of 78 atoms whose images lie 9.8 Å apart. There, at one mean-value k-point, away from Γ, VASP relaxed 13 defect structures with PBEsol, and then, with r²SCAN, the best at each charge that the defect held. A relaxation stops, often at its first step in the second functional, once it is predicted to gain under 4 meV more in the first or 8 meV in the second, and that gain is counted. One that runs out of steps may have up to 50 meV left. The size correction (after Kumagai and Oba) uses a static permittivity of 7.5 to 10.8 by axis. Of three sites it is on the one that is lowest at a charge of +1, by 0.33 and 0.58 eV in PBEsol. Its other charges were started only there, and on another site its levels may differ.", "Aligned by the mean electrostatic potential, HSE06's valence-band top lies 0.87 eV below r²SCAN's, and its conduction-band bottom 0.32 eV above r²SCAN's, whose gap is 4.13 eV with the supercell's settings. Unless it is said below, a deep level stays put while those edges move, so its depth changes by that edge's shift.", "The formation energies and levels are from single points in our DFT code with r²SCAN, at the same k-point, on the structures that VASP relaxed: the perfect cell's and the defect's at charges of +1, 0 and −1, and also as the trapped electron distorts it. The elements' energies are our DFT code's too, as the chemical potentials are. The structures, the spins, the orbitals that decide which states count and the relaxation that follows a capture are VASP's. So are r²SCAN's own gap and band edges above.", "It isn't known whether the defect can turn negative.", "At a charge of +1, it has 2 Ge at 2.30 Å, 1 Mg at 2.51 Å and 1 O at 2.59 Å, where O had 2 Ge at 1.85 Å and 1 Mg at 1.97 Å, and lies 0.4 Å off the site, and one Mg atom has moved 0.9 Å away from the defect's site. At a charge of 0 the defect has the localised electron. 40% of its orbital is on one Ge, with 10% on one Cl and 37% in all on four O nearby. The Ge's 5 bonds to O, of 1.84 to 1.95 Å, lengthen by between 0.05 and 0.19 Å, and its bond to Cl, of 2.30 Å, lengthens by 0.19 Å.", "These energies put the crystal 37 meV per atom above its competing phases of other formulas, so it is taken as level with them, which narrows the chemical potentials' range or fixes them.", "The following capture's numbers are only for information, and aren't settled, since the energy of one of its two charges isn't. At a charge of 0 the defect can capture a hole from the valence-band top, which frees 4.71 eV. The atoms then move, by 2.1 amu^½ Å in mass-weighted distance, and give 1.64 eV to phonons, so the emission peaks at 3.07 eV. Of that relaxation, 0.41 eV is the correction for the cell's size, mostly for the ions' polarisation beyond it. The motion and its forces are only those within the cell. By the forces that set off that motion, the phonons' mean energy is 65 meV, and so the Huang–Rhys factor is 25. That makes the band 0.77 eV wide at half its height in the cold, and 0.83 eV at 300 K. The two states' parabolas cross 1.4 eV up, which is the classical barrier to capture without light. Any error in HSE06's gap passes into these energies.", "At a charge of 0 the electron is loosely trapped. In our tests such ones came out up to 1.1 eV deeper than in HSE06, so that charge's energy and levels aren't settled.", "These numbers aren't settled, and are only for information. With the Fermi level at the valence-band top, the formation energy came out at 3.27 eV at a charge of 0. A localised carrier's energy is from an orbital of the distorted cell without it, and moves with its band edge from r²SCAN to HSE06. Counted from the valence-band top, the runs put the level (+1/0) at 4.71 eV.", "Cl₂ and O₂ are taken as no richer than at 1000 K and 1 bar, and all else is at 0 K. With the Fermi level less than 1.44 eV above the valence-band top its energy is below zero, so it would form until it had pushed the Fermi level back. The supercell's shape and volume were held, and the strain around this Cl reaches its images, so the formation energies may be too high or too low.", "Only the nearest neighbours are listed, so longer bonds may be left out. HSE06 often makes so wide a gap too narrow, by a few tenths of an eV or, in the widest, by over 2 eV, so levels may lie further from one edge or both than is given, and one just inside the true gap may be missed. The edges' error also passes into the formation energies of charged states, and of those with a shallow or localised carrier."]}, "run_times": {"this_property": ["Our DFT code, r²SCAN single point, 6 runs: from 5 s (13 atoms, 64 k-points) to 49 s (78 atoms, 1 k-point, spin-polarised) on 4 vCPUs, summing to 2.2 min.", "Our DFT code, HSE06 single point with band energies (13 atoms, 48 k-points, bands at 1 k-point): 29 s on 16 vCPUs (AMD EPYC).", "Our DFT code, r²SCAN single point with band energies, 2 runs (13 atoms, 150 k-points): 8 s (bands at 4 k-points) and 15 s (bands at 16 k-points) on 4 vCPUs (Intel Xeon).", "Our DFT code, r²SCAN DFPT Γ-point phonons, permittivity and Born charges with their ground state (13 atoms, 64 k-points, further k-points of its own for the field's response): 82 s on 4 vCPUs (Intel Xeon Platinum 8259CL).", "pydefect, finite-size charge corrections, 16 runs: 2 to 4 s each on 4 vCPUs (AMD EPYC), summing to 37 s.", "Its runs, timed or not, include those on the perfect crystal, and any on an element, but not those behind its hull of competing phases."]}}